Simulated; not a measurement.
{"formula": "HfTi2O6", "space_group": "C2/m", "property": "relaxed structure and formation energy", "method": {"name": "r²SCAN", "program": "dft", "known_error": "On oxides and halides in our tests, it missed measured formation enthalpies by 0.07 eV per atom and volumes by 1% on average. Its competing phases and elements may have used any of our builds. Put on one zero, their energies agreed within 0.13 meV per atom in nine of ten, but about one magnetic run in fifty ended in another state."}, "notes": ["A learned potential took the relaxation's first steps, and DFT finished it. No distortion of lower symmetry was looked for, except any that an order of spins or orbitals brings, so the crystal may be unstable against one.", "The values with spin–orbit coupling rest on a further run, with no atom moved. All the others leave it out.", "The hull is built from a list of measured and predicted phases of these elements, in the same method. Most of those were relaxed by a learned potential and then loosely by DFT, which in a few left the potential's cell as it was.", "In our tests the cohesive energies of 22 transition metals missed by 0.4 eV per atom on average, and a compound carries its elements' errors in proportion.", "A label such as O1 counts that element's sites, in the structure's order.", "The formation energy is relative to hcp Hf, ω-Ti (lower in r²SCAN than its usual form) and O₂ molecules.", "Our list of phases has no other structure of this formula, so none was compared.", "In a wide-gap oxide of Ti, V, Nb, Ta, Mo or W, the gap in r²SCAN is typically 0 to 15% below the measured edge of absorption, by our tests."], "values": {"formation_energy_eV_per_atom": -3.423, "energy_above_hull_meV_per_atom": 62, "cohesive_energy_eV_per_atom": 7.06, "band_gap_eV": 3.46, "gap_is_direct": false, "least_direct_gap_eV": 3.64, "density_g_per_cm3": 5.95, "volume_Å3_per_atom": 11.49, "magnetic_order": "none", "formation_energy_with_spin_orbit_eV_per_atom": -3.421, "band_gap_with_spin_orbit_eV": 3.45, "least_direct_gap_with_spin_orbit_eV": 3.63, "dimensions_of_bonding": 3, "is_polar": false, "nearest_neighbours_Å": {"Ti–O": 1.85, "Hf–O": 2.07}, "neighbours": {"Hf": "6 O (2 at 2.07 and 4 at 2.18 Å) [HfO₆ octahedron, angles 68 to 112°; 2 more O at 2.73 Å]", "Ti": "6 O at 1.85 to 2.14 Å [TiO₆ octahedron, uneven bonds, angles 75 to 106°]", "O1": "2 Ti at 1.85 and 2.11 Å and 1 Hf at 2.07 Å", "O2": "3 Ti (2 at 1.89 and 1 at 2.14 Å, the nearest two 148° apart)", "O3": "1 Ti at 1.87 Å and 2 Hf at 2.18 Å"}, "shortest_distances_of_other_pairs_Å": {"Ti–Ti": 3.06, "Hf–Ti": 3.46, "Hf–Hf": 3.62}, "lowest_mixture_of_other_formulas": [{"formula": "TiO2", "space_group": "I4_1/amd", "share_of_atoms": 0.667, "formation_energy_eV_per_atom": -3.326, "structure_is_from": "the Materials Project"}, {"formula": "HfO2", "space_group": "P2_1/c", "share_of_atoms": 0.333, "formation_energy_eV_per_atom": -3.802, "structure_is_from": "the Materials Project"}], "energy_above_that_mixture_meV_per_atom": 62}, "structure": {"cell": {"a": 9.82, "b": 3.623, "c": 6.628, "beta": 118.74}, "sites": [["Hf", "2a", 0, 0, 0], ["Ti", "4i", 0.1775, 0, 0.6224], ["O", "4i", 0.0216, 0, 0.704], ["O", "4i", 0.2775, 0, 0.3984], ["O", "4i", 0.3585, 0, 0.9076]], "relaxed_in": "r²SCAN", "before_relaxation": {"source": "a calculated one from the Alexandria database", "space_group": "C2/m", "cell": {"a": 9.918, "b": 3.649, "c": 6.674, "beta": 118.87}, "sites": [["Hf", "2a", 0, 0, 0], ["Ti", "4i", 0.1776, 0, 0.6232], ["O", "4i", 0.0226, 0, 0.7061], ["O", "4i", 0.277, 0, 0.3976], ["O", "4i", 0.3599, 0, 0.9074]]}}, "notes_on_the_results": {"notes": ["Through its 6 O, Hf shares edges with 2 Hf, and corners with 8 Ti. Through its 6 O, Ti shares edges with 3 Ti, and corners with 4 Hf and 2 Ti (Ti–O–Ti 148°).", "The TiO₂ in the mixture lies 14 meV per atom below its usual form, which is in space group P4_2/mnm (COD 9001681).", "No moments survive from a start with parallel spins.", "The band gap is indirect, from Γ to the zone-boundary point k = (1, 0, −0.5). The least direct gap lies at the zone-boundary point k = (1, 0, −0.5). Here k is in the reciprocal axes of the conventional cell."]}, "run_times": {"relaxation_and_ground_state": ["The learned potential PET-MAD, first guess at the structure, which DFT may not use (9 atoms): 9 s on 4 vCPUs (Intel Xeon).", "r²SCAN single point, 3 runs (9 atoms): from 4 s (60 k-points) to 9 s (108 k-points, spin-polarised) on 4 vCPUs, summing to 20 s.", "r²SCAN relaxation (9 atoms, 108 k-points, 7 steps): 4 s on 16 vCPUs (AMD EPYC).", "r²SCAN single point with band energies, 3 runs (9 atoms, 108 k-points): from 5 s (bands at 43 k-points) to 24 s (bands at 178 k-points) on 4 vCPUs (Intel Xeon), summing to 34 s.", "r²SCAN+SOC single point with band energies (9 atoms, 60 k-points, bands at 12 k-points): 7 s on 4 vCPUs (AMD EPYC 9R45).", "Together these used 5.7 vCPU-minutes."]}}